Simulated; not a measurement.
{"formula": "BaYNiS3", "space_group": "Cmcm", "property": "orbital make-up of the electronic states", "method": {"name": "r²SCAN, with Löwdin's projections of the states", "program": "our DFT code", "known_error": "In our tests on 61 crystals, our DFT code and VASP agreed within 0.05 eV on a centre and 1 point on a share nine times in ten, but another choice of orbitals often changes a share by 10 to 60% of itself, and typically moves a centre by 0.1 eV, or by 0.3 for an early metal's d and 0.7 for a metal's p."}, "notes": ["Our DFT code projects the states on free atoms' orbitals, made orthogonal by Löwdin's method, and our own script averages over energy, so counts and shares are approximate.", "A shell's centre is the mean energy of the middle 80% of its filled states, over all its element's atoms, and its marks are the means around their 10% and 90% points. Its count includes its share of the bonds, so a formally empty shell has one too.", "Energies are from the Fermi level, and states are counted down to −12 eV, or −17 for Ba 5p, Y 4d and S 3p. A shell may have gaps between its marks, so its centre is a mean and needn't be a level. Weight in a distant band can pull a mark far out, and the centre too.", "Densities of states are of both spins, and are converged to about 5%, except beside narrow peaks and in dips. Those at the Fermi level are averaged over about 0.1 eV, so beside a steep edge they take in its tail.", "The rest of the states lies in shells that aren't named, such as most elements' outer s, or in no orbital, as between the atoms. Most metals' empty p shells aren't projected on, so their neighbours' counts and shares take in part of that weight.", "The empty d shell of Ba is projected on for the shares, and not for the counts.", "The d shells of Ba and Y are wide enough to take in part of the neighbours' states, so their weight in the filled states and at the Fermi level can be too high.", "These states are calculated without spin–orbit coupling, which would split Ba 5p.", "The remaining notes are on the crystal's structure and ground state.", "Without a U, r²SCAN can turn an insulating sulfide or selenide with moments into a metal, as r²SCAN did GaV₄S₈ in our tests, though most such metals had no gap in HSE06 either.", "r²SCAN can give a metal moments that are too large, or that the real one lacks, and can choose the wrong order."], "caution": "The crystal's structure or ground state is in some doubt; see the notes after the results.", "values": {"filled_shells": {"Ba 5p": {"electrons_per_atom": 6.0, "centre_eV": -13.55, "lower_mark_eV": -14.5, "upper_mark_eV": -12.7}, "Y 4d": {"electrons_per_atom": 2.0, "centre_eV": null, "lower_mark_eV": null, "upper_mark_eV": -1.3}, "Ni 3d": {"electrons_per_atom": 8.7, "centre_eV": -1.96, "lower_mark_eV": -4.1, "upper_mark_eV": -0.6}, "S 3p": {"electrons_per_atom": 5.0, "centre_eV": -3.72, "lower_mark_eV": -5.2, "upper_mark_eV": -1.7}}, "states_at_the_fermi_level_per_eV_per_atom": 0.21, "mean_states_per_eV_per_atom_in_ranges_from_the_fermi_level": {"−1.5 to 0 eV": 0.63, "−0.3 to 0 eV": 0.26, "0 to 0.3 eV": 0.39, "0 to 1.5 eV": 0.14}, "shares_at_the_fermi_level_percent": {"Ni 3d": 72, "S 3p": 16, "Y 4d": 6, "Ba 5d": 2, "the rest": 4}, "states_at_the_fermi_level_per_eV_per_atom_of_its_element": {"Ba 5d": 0.028, "Y 4d": 0.082, "Ni 3d": 0.93, "S 3p": 0.067}}, "structure": {"cell": {"a": 3.99, "b": 13.489, "c": 10.219}, "sites": [["Ba", "4c", 0, 0.2569, 0.25], ["Y", "4a", 0, 0, 0], ["Ni", "4c", 0, 0.5287, 0.25], ["S", "4c", 0, 0.9365, 0.25], ["S", "8f", 0, 0.3694, 0.5679]], "relaxed_in": "r²SCAN", "starting_structure": "a calculated one from the Alexandria database"}, "ground_state": {"method": "r²SCAN", "program": "our DFT code", "energy_above_hull_meV_per_atom": 36, "magnetic_order": "antiferromagnetic", "kind_of_order_is_decided_in_this_method": false}, "notes_on_the_results": {"notes": ["Part of Y 4d lies far down, among the s bands, which pull its lower mark down to −13.1 eV, and can pull its centre too, which comes out at −4.59 eV, so neither is given as a value.", "Within 1.5 eV of the Fermi level the density of states, per eV and atom and averaged over about 0.1 eV, is highest (1.53) at −1.40 eV. It stays above half of that from −1.63 to −1.23 eV, which reaches beyond those 1.5 eV. Unaveraged, it is under 0.002, as in a gap or a very light band, from about +0.42 to +0.82 eV.", "The remaining notes are on the crystal's structure and ground state.", "The magnetic order is undecided, since the lowest states are too close to rank with confidence.", "In its magnetic order, a distortion strains the crystal by up to 0.7% and shifts atoms by up to 0.05 Å, which is averaged out in the structure that is given."]}, "run_times": {"this_property": ["Our DFT code, r²SCAN single point with density of states, 2 runs (24 atoms, 243 k-points, 1,156-point k-mesh for the density of states, spin-polarised): 6.6 to 7.6 min each on 16 vCPUs (AMD EPYC).", "Of these, the runs added for the analysis of the shells (methods run: r²SCAN) used 2.0 vCPU-hours.", "Of these, the runs added for the analysis of the Fermi level (methods run: r²SCAN) used 1.8 vCPU-hours.", "A calculation may also rest on runs that weren't added for it."]}}